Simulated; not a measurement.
{"material": "amorphous SiO₂/largely crystalline HfO₂ with an oxide layer of 50% Ce and 50% Te", "family": "dipole layers between amorphous silica and largely crystalline hafnia", "design": {"dopant": "Ce", "codopant": "Te", "share": 50}, "added_cations_1e14_per_cm2": {"Ce": 3.63, "Te": 3.63}, "method": "Learned potentials made this structure. NEP89 quenched the two films, and PET-MAD relaxed them, and then, with every mass set to 25 u, melted the middle of the stack at 5000 K, held it at 3200 K for 4.5 ps, cooled it to 1400 K in 9 ps and then to 100 K, and relaxed it. r²SCAN at 500 eV (PAW, Γ point, dipole correction) then relaxed it for up to 12 steps, towards 0.12 eV/Å. Atoms tagged 0 stayed where the potentials put them, and those tagged 2 moved as one body. The undoped stacks' and crystalline oxides' values were calculated beforehand in the DFT code, with the same PAW files. A threshold shift is the vacuum step of a blank, which is the same stack with a layer of HfO₂, less this stack's.", "check_against_measurements": "This method missed its check: for six elements, differences between mean shifts were 0.32 V off, where 0.25 was allowed and predicting no change gives 0.44. That supports a large change's direction, and not its size. The other quantities are unchecked. No measured shift was compared for Ce. No measured shift was compared for Te.", "limits": "There is no silicon channel, gate metal or fixed charge, and the layer was put at the interface by hand. The potentials have no explicit long-range electrostatics. PET-MAD's energies favour large dipoles more than r²SCAN's do, so it probably exaggerates differences between layers. The slab's free faces can set its gap. The melt's height is fixed by an assumed volume for each oxide, which the added thickness mostly repeats.", "note": "This is one small glass. Its step scatters from glass to glass by 0.6 to 1.2 V, depending on the layer, so only the mean of many is a prediction. A state's shares are as the DFT code divides it among the atoms, and another division would give other shares.", "zero_of_the_shifts": "The blank only adds HfO₂ to HfO₂, which should shift nothing, yet its vacuum step lies 0.26 ± 0.05 V from that of the stack with no layer, for an unknown cause. So the zero of these shifts is unsure by about that much, and those from the blank were mostly more negative than the measured ones.", "threshold_shift_of_all_cells_V": {"mean": -0.607, "standard_error": 0.07, "cells": 121, "mean_from_the_stack_with_no_layer": -0.352}, "r2SCAN": {"vacuum_step_hafnia_less_silica_eV": -1.285, "slab_gap_eV": 1.577, "highest_filled_state_shares": {"Si": 0.0, "O": 0.89, "Hf": 0.03, "Ce": 0.04, "Te": 0.03}, "lowest_empty_state_shares": {"Si": 0.0, "O": 0.05, "Hf": 0.0, "Ce": 0.94, "Te": 0.0}, "threshold_shift_V": -0.259, "largest_force_left_eV_per_angstrom": 0.116, "dopants": {"Ce": {"effective_coordination_number": 5.51, "oxygen_bond_angstrom": 2.26, "share_of_its_oxygens_on_Si": 0.38, "share_of_its_oxygens_on_Hf": 0.67}, "Te": {"effective_coordination_number": 3.43, "oxygen_bond_angstrom": 1.94, "share_of_its_oxygens_on_Si": 0.43, "share_of_its_oxygens_on_Hf": 0.36}}, "Si_O_Si_bridges": 41, "oxygens_on_one_Si": 14, "O_O_bonds": 0}, "structure_from_the_learned_potentials": {"cell_angstrom": [10.5, 10.5, 30.0], "elements": "Si O Si Si Si O O O O Si O O Si O O O O O Si O O Si O O Si Si O Si O Si O O O O Si O O Si O Si O O O Si Si O Si Si Si O Si O O O Si O O O O O O O O Si O O O O O Si O O Hf O Hf O O O O O O Hf O O O Hf Hf O Hf O O Hf Hf Hf O O Hf O Hf O O Hf Hf Hf O Hf O O O Hf O O Hf Hf Hf O O O O O O Hf O O Hf O O O O O O O O O O Hf O O Hf Hf O O O O O O O Ce O O Te O Te Te O O O Te O O O O Ce Ce O Ce O O", "tags": "000010011100010000011100110110011101101110000110110000111001101111001000221212122212212122222111211121122122221122122121122111222221111112111111111111111111111111111111", "positions_angstrom": [[8.664, 9.329, 6.405], [10.185, 8.838, 6.344], [7.684, 6.596, 6.258], [7.259, 2.282, 8.684], [7.819, 8.723, 11.822], [2.057, 10.131, 6.326], [5.978, 1.662, 7.89], [2.804, 1.525, 17.293], [3.811, 8.332, 12.339], [2.73, 2.322, 9.313], [9.453, 3.037, 5.411], [3.985, 9.291, 7.801], [4.941, 5.082, 6.431], [1.779, 9.078, 10.918], [10.035, 4.465, 7.66], [1.264, 8.725, 8.39], [8.048, 9.364, 7.925], [1.68, 3.224, 8.457], [7.469, 8.053, 8.724], [4.713, 0.186, 15.742], [3.532, 7.452, 9.785], [4.771, 9.824, 17.136], [6.226, 5.941, 5.915], [8.746, 0.332, 5.795], [5.226, 4.324, 9.352], [2.804, 7.836, 11.195], [8.416, 2.32, 7.569], [9.145, 0.672, 10.696], [4.077, 3.207, 9.555], [5.539, 1.998, 6.344], [4.389, 0.881, 6.074], [10.209, 5.892, 12.501], [10.407, 7.494, 10.301], [7.928, 1.393, 9.882], [3.386, 0.126, 7.115], [2.15, 1.748, 10.696], [0.43, 4.932, 10.088], [2.026, 5.938, 6.279], [8.484, 10.204, 11.819], [4.895, 9.496, 11.966], [6.73, 3.688, 9.251], [6.88, 1.986, 5.422], [7.811, 8.13, 5.657], [4.512, 8.522, 9.102], [0.859, 4.606, 8.574], [10.115, 1.746, 11.391], [1.144, 1.929, 11.984], [1.22, 8.806, 6.768], [0.469, 6.177, 11.088], [3.281, 9.336, 17.536], [9.922, 4.499, 6.031], [8.8, 5.603, 5.636], [1.813, 5.718, 7.88], [5.887, 7.891, 8.584], [9.165, 10.495, 16.919], [1.334, 3.464, 12.454], [6.317, 8.879, 12.372], [4.932, 5.23, 8.035], [3.539, 5.602, 5.813], [10.079, 10.167, 9.792], [0.462, 7.085, 19.129], [0.9, 5.006, 5.515], [4.819, 9.625, 10.328], [0.586, 8.915, 9.826], [5.331, 5.211, 10.713], [8.491, 7.736, 12.879], [4.967, 3.49, 6.12], [1.839, 7.519, 6.026], [0.049, 0.399, 16.223], [8.409, 1.913, 5.998], [7.998, 6.759, 7.872], [3.024, 1.074, 8.359], [6.187, 5.269, 23.063], [7.298, 3.519, 22.772], [1.78, 5.292, 19.151], [10.02, 0.017, 22.575], [8.593, 5.148, 20.556], [7.629, 1.77, 24.586], [3.086, 3.726, 18.61], [4.82, 1.766, 24.538], [10.019, 3.512, 22.571], [3.522, 0.016, 24.162], [5.79, 2.703, 16.415], [2.05, 0.016, 22.77], [7.3, 0.021, 22.773], [9.84, 0.089, 20.398], [0.935, 1.766, 23.052], [8.696, 1.786, 20.502], [0.937, 8.766, 23.054], [2.378, 8.767, 24.584], [2.378, 1.769, 24.578], [8.774, 3.516, 24.16], [0.937, 5.265, 23.053], [4.459, 7.056, 20.401], [0.705, 1.785, 20.934], [3.416, 8.944, 20.354], [6.188, 8.77, 23.061], [5.886, 6.84, 18.993], [9.643, 7.001, 20.565], [5.705, 3.718, 18.848], [4.771, 0.019, 22.579], [7.077, 5.206, 19.217], [1.849, 1.918, 19.018], [8.774, 0.019, 24.162], [7.631, 5.268, 24.589], [9.764, 3.4, 20.532], [10.072, 1.767, 24.531], [4.821, 5.268, 24.537], [2.049, 7.016, 22.771], [6.184, 1.77, 23.062], [1.956, 3.187, 15.541], [0.539, 3.492, 18.966], [3.523, 7.016, 24.163], [3.52, 3.516, 24.162], [4.777, 0.084, 20.495], [10.017, 7.015, 22.571], [4.821, 8.766, 24.534], [0.658, 8.783, 20.923], [2.378, 5.266, 24.583], [2.53, 9.003, 14.923], [6.014, 2.918, 12.668], [8.777, 7.017, 24.162], [7.631, 8.773, 24.588], [8.64, 8.749, 20.381], [4.522, 3.516, 20.447], [1.005, 8.336, 17.076], [4.77, 7.017, 22.578], [10.072, 5.265, 24.528], [4.77, 3.517, 22.579], [2.05, 3.518, 22.766], [10.073, 8.762, 24.53], [1.111, 5.7, 17.199], [3.028, 6.948, 18.767], [8.804, 8.881, 16.809], [3.387, 5.269, 20.613], [1.831, 8.721, 19.078], [8.113, 3.806, 17.977], [7.299, 7.02, 22.778], [3.715, 3.281, 16.639], [10.057, 6.993, 17.119], [5.783, 8.584, 16.924], [5.902, 8.83, 20.845], [5.81, 1.787, 20.965], [3.661, 5.188, 15.949], [8.886, 0.099, 18.545], [1.993, 6.499, 11.598], [1.436, 0.93, 13.217], [2.355, 4.488, 13.99], [9.412, 6.595, 15.212], [5.43, 0.014, 18.509], [10.254, 7.4, 13.762], [1.5, 6.475, 14.509], [5.541, 1.376, 14.29], [5.997, 4.778, 12.495], [3.988, 2.371, 14.581], [7.996, 1.083, 16.4], [8.48, 6.705, 18.496], [7.053, 2.213, 17.801], [7.807, 8.136, 10.295], [4.646, 0.335, 12.857], [4.351, 5.161, 13.215], [0.967, 0.076, 19.037], [2.788, 7.269, 16.195], [2.023, 0.472, 15.277], [5.921, 5.198, 20.95], [7.216, 8.681, 18.591], [3.402, 1.678, 20.253], [0.646, 5.278, 20.919]]}, "structure_after_r2SCAN": {"cell_angstrom": [10.5, 10.5, 30.0], "elements": "Si O Si Si Si O O O O Si O O Si O O O O O Si O O Si O O Si Si O Si O Si O O O O Si O O Si O Si O O O Si Si O Si Si Si O Si O O O Si O O O O O O O O Si O O O O O Si O O Hf O Hf O O O O O O Hf O O O Hf Hf O Hf O O Hf Hf Hf O O Hf O Hf O O Hf Hf Hf O Hf O O O Hf O O Hf Hf Hf O O O O O O Hf O O Hf O O O O O O O O O O Hf O O Hf Hf O O O O O O O Ce O O Te O Te Te O O O Te O O O O Ce Ce O Ce O O", "tags": "000010011100010000011100110110011101101110000110110000111001101111001000221212122212212122222111211121122122221122122121122111222221111112111111111111111111111111111111", "positions_angstrom": [[8.664, 9.329, 6.405], [10.185, 8.838, 6.344], [7.684, 6.596, 6.258], [7.259, 2.282, 8.684], [7.738, 8.838, 11.799], [2.057, 10.131, 6.326], [5.978, 1.662, 7.89], [2.472, 1.794, 17.17], [3.807, 8.405, 12.312], [2.739, 2.328, 9.305], [9.453, 3.037, 5.411], [3.985, 9.291, 7.801], [4.941, 5.082, 6.431], [1.751, 9.115, 10.91], [10.035, 4.465, 7.66], [1.264, 8.725, 8.39], [8.048, 9.364, 7.925], [1.68, 3.224, 8.457], [7.469, 8.053, 8.724], [4.34, 0.47, 15.6], [3.523, 7.465, 9.796], [4.398, 10.109, 16.978], [6.226, 5.941, 5.915], [8.746, 0.332, 5.795], [5.228, 4.33, 9.35], [2.783, 7.881, 11.19], [8.416, 2.32, 7.569], [9.146, 0.704, 10.646], [4.085, 3.208, 9.558], [5.539, 1.998, 6.344], [4.389, 0.881, 6.074], [10.11, 5.976, 12.436], [10.353, 7.558, 10.273], [7.872, 1.356, 9.872], [3.386, 0.126, 7.115], [2.139, 1.759, 10.68], [0.396, 4.988, 10.058], [2.026, 5.938, 6.279], [8.583, 10.22, 11.805], [4.805, 9.643, 11.913], [6.733, 3.694, 9.249], [6.88, 1.986, 5.422], [7.811, 8.13, 5.657], [4.512, 8.522, 9.102], [0.859, 4.606, 8.574], [10.065, 1.862, 11.255], [1.071, 2.047, 11.888], [1.22, 8.806, 6.768], [0.415, 6.237, 11.047], [2.902, 9.66, 17.385], [9.922, 4.499, 6.031], [8.8, 5.603, 5.636], [1.813, 5.718, 7.88], [5.887, 7.891, 8.584], [8.8, 10.765, 16.728], [1.274, 3.595, 12.283], [6.276, 9.195, 12.358], [4.932, 5.23, 8.035], [3.539, 5.602, 5.813], [10.088, 10.228, 9.726], [0.088, 7.388, 18.952], [0.9, 5.006, 5.515], [4.771, 9.677, 10.277], [0.57, 8.961, 9.807], [5.308, 5.267, 10.678], [8.299, 7.763, 12.835], [4.967, 3.49, 6.12], [1.839, 7.519, 6.026], [-0.306, 0.692, 16.082], [8.409, 1.913, 5.998], [7.998, 6.759, 7.872], [3.024, 1.074, 8.359], [5.763, 5.581, 22.862], [6.875, 3.831, 22.572], [1.397, 5.582, 18.979], [9.596, 0.328, 22.374], [8.175, 5.447, 20.376], [7.205, 2.082, 24.386], [2.702, 4.006, 18.467], [4.396, 2.078, 24.338], [9.595, 3.824, 22.37], [3.099, 0.328, 23.961], [5.514, 2.982, 16.25], [1.627, 0.327, 22.569], [6.876, 0.333, 22.573], [9.448, 0.382, 20.208], [0.511, 2.078, 22.851], [8.303, 2.075, 20.286], [0.513, 9.078, 22.854], [1.954, 9.079, 24.384], [1.954, 2.081, 24.377], [8.351, 3.828, 23.959], [0.513, 5.577, 22.852], [4.072, 7.359, 20.209], [0.298, 2.101, 20.734], [3.023, 9.256, 20.174], [5.764, 9.082, 22.86], [5.501, 7.143, 18.799], [9.24, 7.287, 20.37], [5.288, 4.025, 18.617], [4.347, 0.331, 22.378], [6.678, 5.503, 19.021], [1.451, 2.221, 18.845], [8.35, 0.33, 23.961], [7.207, 5.579, 24.388], [9.349, 3.702, 20.322], [9.648, 2.079, 24.331], [4.397, 5.58, 24.337], [1.625, 7.328, 22.57], [5.76, 2.081, 22.862], [1.708, 3.459, 15.415], [0.153, 3.803, 18.778], [3.099, 7.327, 23.962], [3.097, 3.828, 23.961], [4.375, 0.386, 20.308], [9.594, 7.327, 22.37], [4.397, 9.078, 24.334], [0.253, 9.091, 20.728], [1.954, 5.578, 24.383], [2.296, 9.18, 14.796], [5.824, 3.068, 12.605], [8.353, 7.328, 23.962], [7.207, 9.084, 24.388], [8.244, 9.039, 20.188], [4.12, 3.81, 20.243], [0.662, 8.642, 16.894], [4.346, 7.328, 22.378], [9.649, 5.576, 24.327], [4.346, 3.828, 22.379], [1.626, 3.83, 22.566], [9.649, 9.073, 24.33], [0.782, 6.001, 17.04], [2.658, 7.257, 18.601], [8.437, 9.153, 16.587], [2.988, 5.576, 20.436], [1.443, 9.031, 18.897], [7.778, 4.058, 17.875], [6.875, 7.332, 22.578], [3.444, 3.525, 16.534], [9.716, 7.308, 16.967], [5.374, 8.841, 16.754], [5.511, 9.133, 20.642], [5.408, 2.101, 20.754], [3.409, 5.418, 15.862], [8.497, 0.348, 18.354], [1.936, 6.554, 11.582], [1.259, 1.088, 13.164], [2.173, 4.681, 13.836], [9.232, 6.757, 15.077], [5.08, 0.298, 18.329], [10.097, 7.527, 13.631], [1.303, 6.674, 14.381], [5.259, 1.605, 14.129], [5.871, 4.93, 12.486], [3.728, 2.628, 14.422], [7.65, 1.379, 16.236], [8.099, 7.004, 18.318], [6.72, 2.476, 17.65], [7.739, 8.201, 10.299], [4.431, 0.517, 12.704], [4.238, 5.384, 13.154], [0.578, 0.379, 18.854], [2.519, 7.49, 16.09], [1.725, 0.641, 15.229], [5.517, 5.497, 20.738], [6.839, 8.97, 18.408], [2.998, 1.961, 20.079], [0.227, 5.588, 20.723]]}, "run_times": ["melt and quench of 2 cells with the learned potential PET-MAD, 64 runs (168 atoms): 3,313 to 7,117 s each on 4 vCPUs (AMD EPYC).", "r²SCAN relaxation, 127 runs (168 atoms): 425 to 18,325 s each on 16 vCPUs (AMD EPYC, Intel Xeon).", "HSE06 single point, 4 runs (168 atoms): 764 to 3,109 s each on 16 vCPUs (AMD EPYC, Intel Xeon)."]}